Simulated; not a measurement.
{"formula": "Na6MnO4", "space_group": "P6_3mc", "property": "surface energy and band edges", "of": {"face": "(1 1 -2 0)", "termination": "Na (out of NaO), with O (out of NaO) at 0.54 Å and Na at 0.75 Å beneath it as cut"}, "method": {"name": "r²SCAN+U (U = 1.7 eV on Mn) on a slab, with HSE06 for the band edges that are marked so", "program": "dft", "known_error": "Magnets with a gap are untested, and on ten faces of other crystals ionisation energies were on average 0.8 eV too low in r²SCAN and 0.4 eV off in HSE06, and up to 1.7 and 1.1 too low. No slab in those tests had a U."}, "notes": ["The slab was started in the crystal's magnetic order, and no other was tried at the face.", "The band edges are the crystal's own, and leave out the face's states in the gap.", "The moments are sizes, for each element's outermost atoms, however deep those lie. Each is within a sphere whose radius is about 0.4 of its atom's shortest bond, so a change in that bond at the face changes the value by that alone.", "The cut isn't flat, but goes round some atoms.", "The cut breaks 20.6 Na–O (2.32 to 2.75 Å) bonds per nm², for the two new faces together.", "With a U, the d or f electrons at a face may have several states, and no other was sought.", "The slab is bare and stoichiometric. A learned potential (PET-OMat) chose its cut and starting positions, from which r²SCAN+U relaxed it, with its middle held. A reconstruction may have been missed.", "The remaining notes are on the crystal's structure and ground state.", "In our tests on oxides of divalent Mn or Ni, the gap in r²SCAN with a U was mostly too narrow, by up to 1.8 eV.", "r²SCAN+U can choose the wrong magnetic order, or give one to a crystal that really has none."], "caution": "Some of these results are doubtful; see the notes after them.", "values": {"surface_energy_J_per_m2": 0.56, "ionisation_energy_eV": 1.99, "electron_affinity_eV": 0.85, "ionisation_energy_hse06_eV": 2.29, "electron_affinity_hse06_eV": 0.39, "gap_at_face_eV": 0.42, "filled_surface_states_above_valence_top_eV": 0.24, "empty_surface_states_below_conduction_bottom_eV": 0.47, "tensile_surface_stress_averaged_over_directions_N_per_m": 0.1, "outer_atoms_move_out_from_slab_middle_A": {"Na": -0.06}, "moment_within_spheres_of_topmost_atoms_μB": {"Mn": 3.89}, "their_moment_within_spheres_in_the_crystal_μB": {"Mn": 3.91}}, "structure": {"cell": {"a": 7.636, "c": 5.867}, "sites": [["Na", "6c", 0.1401, 0.8599, 0], ["Na", "6c", 0.4616, 0.5384, 0.3316], ["Mn", "2b", "1/3", "2/3", 0.7262], ["O", "2b", "1/3", "2/3", 0.0697], ["O", "6c", 0.1869, 0.8131, 0.6088]], "relaxed_in": "r²SCAN+U (U = 1.7 eV on Mn)", "starting_structure": "a calculated one from the Materials Project", "slab": {"atoms": 110, "thickness_A": 19.1, "surface_cell": {"a": 5.87, "b": 13.23, "gamma": 90.0}}}, "ground_state": {"method": "r²SCAN+U", "program": "dft", "energy_above_hull_meV_per_atom": 14, "magnetic_order": "ferromagnetic", "kind_of_order_is_decided_in_this_method": false}, "notes_on_the_results": {"notes": ["The lowest of the face's empty states lies only 1.32 eV under the vacuum level, and so may reach well outside the face.", "The remaining notes are on the crystal's structure and ground state.", "The magnetic order is undecided, since the lowest states are too close to rank with confidence.", "The gap depends on the order: in r²SCAN+U and on the same k-points, another state, with opposed spins and no net moment, has a gap that is 0.14 eV wider."]}, "run_times": {"this_property": ["The learned potential PET-OMat, first guess at the structure, which DFT may not use (22 atoms): 8 s on 4 vCPUs (Intel Xeon).", "The learned potential PET-OMat, screening and relaxations of candidate slabs, 5 runs: from 7 s (at most 96 atoms) to 3.5 min (at most 96 atoms, 7 faces) on 16 vCPUs, summing to 10 min.", "r²SCAN+U relaxation in a fixed cell, 6 runs (spin-polarised, cell with vacuum): from 45 s (44 atoms, 9 k-points, 6 steps) to 7.3 min (176 atoms, 8 k-points, 5 steps) on 16 vCPUs (AMD EPYC), summing to 16 min.", "r²SCAN+U single point, 9 runs (spin-polarised): from 14 s (22 atoms, 140 k-points) to 6.9 min (176 atoms, 10 k-points, cell with vacuum) on 16 vCPUs, summing to 18 min.", "r²SCAN+U single point, 2 runs (22 atoms, spin-polarised): 35 s (135 k-points) and 67 s (120 k-points) on 4 vCPUs (AMD EPYC).", "r²SCAN+U single point with band energies, 3 runs (spin-polarised, cell with vacuum): from 1.7 min (66 atoms, 20 k-points, bands at 22 k-points) to 14 min (176 atoms, 10 k-points, bands at 13 k-points) on 16 vCPUs (AMD EPYC), summing to 21 min.", "r²SCAN+U single point with band energies (22 atoms, 36 k-points, bands at 1 k-point, spin-polarised): 20 s on 4 vCPUs (AMD EPYC).", "HSE06 single point with band energies (22 atoms, 36 k-points, bands at 2 k-points, spin-polarised): 59 s on 16 vCPUs (AMD EPYC).", "HSE06 single point, 2 runs (spin-polarised, cell with vacuum): 2.9 min (44 atoms, 9 k-points) and 5.3 min (66 atoms, 6 k-points) on 16 vCPUs (AMD EPYC).", "Together these used 20 vCPU-hours.", "These runs were for 3 cuts of its faces together."]}}